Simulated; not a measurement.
{"formula": "CoTe6O13", "space_group": "P-1", "property": "lattice thermal conductivity", "of": {"temperature_K": 600}, "method": {"name": "the phonons' Boltzmann equation with three-phonon, four-phonon and isotope scattering but none by spins, and wave-like tunnelling between branches, on forces from r²SCAN+U", "program": "The DFT code, phono3py 4.13 and FourPhonon 1.3, with our own scripts for the force constants", "known_error": "In our tests near 300 K, some in PBEsol, crystals that were too anharmonic for this method or had imaginary modes came out at 0.3 to 4 times the measured value."}, "notes": ["Those differ slightly, which adds to the error of any difference between the runs, and can by itself fail a check.", "The forces are those of the antiferromagnetic state that was calculated, at 0 K. Heat that the spins carry is left out, and so is their scattering of phonons. That scattering would lower the lattice's part, above all where the spins are disordered. In our test at 300 K, MnF₂, MnO and MnTe, and NiO and Fe₂O₃ with a U, came out at 0.7 to 1.4 times their measured conductivities, but Cr₂O₃ at 3.4 times.", "An element's sites are numbered in the order in which the structure lists them.", "Wavevectors q are in the reciprocal axes of the conventional cell.", "The values leave out spin–orbit coupling.", "The remaining notes are on the crystal's structure and ground state.", "The crystal's structure is within 0.1 Å of space group R-3.", "In our tests on oxides, the gap in r²SCAN with a U missed measured ones by 0.5 eV on average, and was about as often too wide as too narrow.", "r²SCAN+U can choose the wrong magnetic order, or give one to a crystal that really has none.", "With a U, an order of the d orbitals can distort a crystal far more than it really does."], "caution": "Some of these results are doubtful; see the notes after them.", "structure": {"cell": {"a": 8.655, "b": 8.704, "c": 8.712, "alpha": 71.67, "beta": 71.95, "gamma": 71.95}, "sites": [["Co", "2i", 0.2429, 0.2452, 0.2425], ["Te", "2i", 0.03, 0.9204, 0.3236], ["Te", "2i", 0.0779, 0.6768, 0.9721], ["Te", "2i", 0.1683, 0.4857, 0.5584], ["Te", "2i", 0.3252, 0.0276, 0.9213], ["Te", "2i", 0.4383, 0.836, 0.5118], ["Te", "2i", 0.4873, 0.5578, 0.1672], ["O", "2i", 0.0468, 0.3805, 0.1331], ["O", "2i", 0.1031, 0.422, 0.3972], ["O", "2i", 0.1117, 0.8754, 0.8018], ["O", "2i", 0.1257, 0.1981, 0.8873], ["O", "2i", 0.1372, 0.0432, 0.3803], ["O", "2i", 0.1975, 0.6992, 0.4466], ["O", "2i", 0.1985, 0.8859, 0.1252], ["O", "2i", 0.2988, 0.5544, 0.804], ["O", "2i", 0.3821, 0.1329, 0.0449], ["O", "2i", 0.3973, 0.1033, 0.4216], ["O", "2i", 0.4134, 0.4118, 0.4122], ["O", "2i", 0.4209, 0.3969, 0.1033], ["O", "2i", 0.448, 0.195, 0.6997]], "relaxed_in": "r²SCAN+U (U = 2.3 eV on Co)", "starting_structure": "a measured one from the Crystallography Open Database"}, "values": {"conductivity_W_per_m_K": null}, "ground_state": {"method": "r²SCAN+U", "program": "dft", "energy_above_hull_meV_per_atom": 6, "magnetic_order": "antiferromagnetic"}, "notes_on_the_results": {"notes": ["The conductivity isn't settled, since at 600 K the calculated widths of its phonons are on average 8.2% of their frequencies, and we trust this perturbation theory only up to 8%. The fitted force constants give no imaginary phonon.", "The solution itself came to 1.14 W/(m K), as a mean over directions. That and the figures below may be far off, and count as no values. In our tests, crystals that were too anharmonic mostly came out at 0.4 to 0.9 times their measured conductivities, but CuI at 4 times. The force constants were fitted to the forces in 138 randomly displaced supercells, with Born charges found by perturbation theory with PBEsol+U, on the crystal as relaxed in that, with a U of 3.32 eV on Co.", "By direction, the solution came to 1.12 W/(m K) along a, 1.12 along b and 1.07 along c, and its principal values are 1.01, 1.18 and 1.24. The lowest lies 37° from c.", "The heat capacity is 2.69 MJ/(m³ K). In displacements as large as classical thermal motion's, the cubic forces are 21% of the harmonic ones. The strongest bonds set that figure, which says little of a loosely held atom. Over all the modes, most of which carry little heat, the phonons' widths are on average 8.2% of their frequencies. Four-phonon collisions make 15% of the scattering of those that carry the heat.", "Half of the heat is carried by phonons below 35 cm⁻¹, and nine tenths below 193, in a spectrum that reaches 782 and whose widest gap runs from 510 to 561. Half is carried by free paths of over 12 nm, in modes that hold 0.31% of the heat capacity. Half is carried by phonons that are faster than 2.2 km/s, and half by those that live longer than 5.0 ps. These medians follow whichever modes still carry the heat, so more scattering can raise them.", "By frequency, in steps of 50 cm⁻¹ from zero, the shares of the heat are 75, 10, 3, 2, 1, 1, 2 and 1%, with 4% above 400. By branch, counted from the lowest at each wavevector, the first 6 carry 22, 31, 23, 1, 2 and 1%, and the other 114 together 20%.", "These are the 8 modes with the largest shares of the heat on this mesh of 125 wavevectors, each with its number of equivalent wavevectors, its frequency, speed and lifetime, and their joint share: branch 3 at q = (1/5, 1/5, 1/5), ×2, 43 cm⁻¹, 3.8 km/s, 6.3 ps, 3.9%; branch 2 at q = (0, 1/5, 0), ×2, 20 cm⁻¹, 2.5 km/s, 14 ps, 3.6%; branch 2 at q = (1/5, 0, 0), ×2, 21 cm⁻¹, 2.5 km/s, 14 ps, 3.5%; branch 3 at q = (0, 1/5, 0), ×2, 32 cm⁻¹, 3.5 km/s, 6.5 ps, 3.4%; branch 3 at q = (1/5, 0, 0), ×2, 32 cm⁻¹, 3.4 km/s, 6.0 ps, 2.9%; branch 2 at q = (0, 0, 1/5), ×2, 20 cm⁻¹, 2.4 km/s, 12 ps, 2.9%; branch 3 at q = (0, 0, 1/5), ×2, 31 cm⁻¹, 3.4 km/s, 5.6 ps, 2.6%; branch 1 at q = (0, 1/5, 0), ×2, 18 cm⁻¹, 2.2 km/s, 12 ps, 2.6%. The modes nearest Γ also stand for the longer waves that the mesh misses, so their shares, and those of the lowest frequencies, depend on the mesh. The four-phonon rates are sampled at random, so the lifetime and share of a mode that is scattered mostly that way can be far off.", "It would be 9% higher without four-phonon scattering, the same with one isotope of each element, and the same by relaxation times, which treat every collision as resisting the flow. Tunnelling between modes gives 57% of it, or 0.65 W/(m K), which is left out of the shares of the heat above. Our own correction for the longest sound waves, which phono3py's mesh samples poorly, gives 10% of the conductivity. In grains of 100 nm, whose walls scatter every phonon, it is 1.07 W/(m K), or 94% as much. That includes 0.65 W/(m K) of tunnelling, which was calculated again with the walls' scattering added to the modes' widths. Of the heat in those grains, tunnelling aside, half is carried below 36 cm⁻¹ and nine tenths below 248, and the lowest three branches carry 72%. With tunnelling, the conductivity within such a grain is 1.04 W/(m K) along a, 1.04 along b and 1.01 along c. Tunnelling isn't calculated again for the mean values without four-phonon scattering and with one isotope of each element, but is held at 0.65 W/(m K).", "By the fitted force constants, the lowest optical mode at Γ is 52 cm⁻¹, with 86% of its kinetic energy on Te (20% on Te3 and 18% on Te5) and 14% on O; and the lowest mode of the waves that double the cell, at q = (1/2, 1/2, 1/2), is 38 cm⁻¹, with 84% of its kinetic energy on Te (19% on Te5 and 19% on Te3) and 15% on O. Under 40 cm⁻¹ the fit can be off by tens of cm⁻¹, and can hide a weak instability. A mode can be low because its atoms are heavy, so these shares needn't show which atom is held most loosely.", "At 600 K its phonons are strongly damped. Heat then also shifts their frequencies, which is left out, and can change the value by a third or more.", "A separate calculation of its harmonic spectrum, by frozen waves, found no imaginary mode at its own wavevectors.", "The remaining notes are on the crystal's structure and ground state.", "The crystal's relaxation began in space group R-3 with 40 atoms in the primitive cell, and didn't keep that symmetry."]}, "run_times": {"this_property": ["Drawing of randomly displaced supercells: 9 s on 4 vCPUs (AMD EPYC).", "r²SCAN+U single point, 74 runs (spin-polarised): from 69 s (120 atoms, 2 k-points) to 45 min (200 atoms, 4 k-points) on 16 vCPUs, summing to 9.9 h.", "r²SCAN+U single point, 37 runs (spin-polarised): from 6 s (120 atoms, 4 k-points) to 34 s (200 atoms, 4 k-points) on one H100 GPU, summing to 9.5 min.", "r²SCAN+U single point, 2 runs (spin-polarised): 1.9 min (120 atoms, 2 k-points) and 8.9 min (200 atoms, 4 k-points) on 32 vCPUs (AMD EPYC).", "r²SCAN+U single point, 9 runs (120 atoms, 2 k-points, spin-polarised): 4.2 to 47 min each on 4 vCPUs, summing to 2.1 h.", "r²SCAN+U single point, with its SCF unconverged, 11 runs (spin-polarised): from 15 min (120 atoms, 4 k-points) to 64 min (200 atoms, 2 k-points) on 16 vCPUs, summing to 6.8 h.", "r²SCAN+U single point, with its SCF unconverged, 5 runs (200 atoms, 4 k-points, spin-polarised): 27 to 88 min each on 32 vCPUs, summing to 4.5 h.", "r²SCAN+U single point, 17 runs (spin-polarised): from 99 s (200 atoms, 1 k-point) to 36 min (200 atoms, 4 k-points) on one H100 GPU, summing to 2.0 h.", "r²SCAN+U single point, 5 runs (spin-polarised): from 63 min (160 atoms, 4 k-points) to 4.9 h (200 atoms, 4 k-points) on 32 vCPUs, summing to 11 h.", "r²SCAN+U single point, out of memory (200 atoms, 4 k-points, spin-polarised): 9 s on 32 vCPUs (AMD EPYC).", "r²SCAN+U single point, out of memory (200 atoms, 4 k-points, spin-polarised): 23 s on 16 vCPUs (AMD EPYC).", "PBEsol+U single point, 2 runs (40 atoms, 3×3×3 k-mesh, spin-polarised): 31 to 60 s each on 16 vCPUs (AMD EPYC).", "PBEsol+U search for the lowest filling of the orbitals (40 atoms, 8 k-points, spin-polarised, light settings): 12 s on one H100 GPU.", "PBEsol+U relaxation (40 atoms, 3×3×3 k-mesh, spin-polarised, 10 steps): 9.0 min on 4 vCPUs (Intel Xeon 6975P-C).", "PBEsol+U relaxation (40 atoms, 80 k-points, spin-polarised, 2 steps): 7 s on one H100 GPU.", "PBEsol+U single point with band energies (40 atoms, 80 k-points, bands at 53 k-points, spin-polarised): 8 s on one H100 GPU.", "PBEsol+U single point with band energies, 3 runs (40 atoms, 80 k-points, spin-polarised): from 2.7 min (bands at 30 k-points) to 3.7 min (bands at 15 k-points) on 16 vCPUs (Intel Xeon), summing to 9.8 min.", "PBEsol+U DFPT permittivity and Born charges with their ground state (40 atoms, 36 k-points, 4×4×4 k-mesh for the field's response in a reduced basis, spin-polarised): 9.9 min on one H100 GPU.", "phono3py and FourPhonon, phonon Boltzmann transport with three-phonon scattering and randomly sampled four-phonon processes, after a fit of force constants to given forces (40 atoms, 125 three-phonon q-points): 63 min on 16 vCPUs (Intel Xeon).", "Together these used 799 vCPU-hours and 2.4 h of an H100."]}}